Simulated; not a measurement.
{"formula": "AgCr3O9", "space_group": "C222_1", "property": "plasma frequency and Fermi velocity", "method": {"name": "r²SCAN+U (U = 1 eV on Cr)", "program": "The DFT code and BoltzTraP2 26.3.1", "known_error": "In our tests on 28 metals, its plasma frequencies missed the measured ones by 13% in the median and were mostly too high, most of all in the magnets Fe and FeSn, at 1.7 and 2.6 times the measured."}, "notes": ["BoltzTraP2 interpolated the bands from 252 irreducible k-points. The sums over the Fermi surface are at 300 K, without spin–orbit coupling. The plasma frequency is Drude's, unscreened. All electrons are taken to have one mean free path λ, which isn't calculated. Correlations that make electrons heavier are left out.", "These figures depend on the U, and this method can leave a real Mott insulator metallic.", "These are the figures of the magnetic order that is given, and can change much with that order.", "The remaining notes are on the crystal's structure and ground state.", "r²SCAN+U can choose the wrong magnetic order, or give one to a crystal that really has none."], "caution": "Some of these results are doubtful; see the notes after them.", "values": {"plasma_frequency_eV": 0.57, "rms_fermi_velocity_1e5_m_per_s": 0.96, "resistivity_times_mean_free_path_1e-16_ohm_m2": 165, "lowest_plasma_frequency_eV": 0.52, "highest_plasma_frequency_eV": 0.62, "resistivity_times_mean_free_path_along_best_axis_1e-16_ohm_m2": 136, "resistivity_times_mean_free_path_along_worst_axis_1e-16_ohm_m2": 199, "spin_polarisation_of_current_percent": 100}, "structure": {"cell": {"a": 9.786, "b": 10.637, "c": 7.561}, "sites": [["Ag", "4a", 0.176, 0, 0], ["Cr", "4a", 0.7031, 0, 0], ["Cr", "8c", 0.0254, 0.293, 0.4654], ["O", "4b", 0, 0.346, 0.25], ["O", "8c", 0.006, 0.1462, 0.0199], ["O", "8c", 0.1016, 0.379, 0.9199], ["O", "8c", 0.1746, 0.3354, 0.5319], ["O", "8c", 0.2066, 0.0413, 0.6636]], "relaxed_in": "r²SCAN+U (U = 1 eV on Cr)", "starting_structure": "a calculated one from the Alexandria database"}, "ground_state": {"method": "r²SCAN+U", "program": "dft", "energy_above_hull_meV_per_atom": 112, "magnetic_order": "ferromagnetic"}, "notes_on_the_results": {"notes": ["The plasma frequency is 0.62 eV along b, 0.56 along a and 0.52 along c, with a root mean square of 0.57.", "The resistivity times λ is 136 × 10⁻¹⁶ Ω m² along b, 173 along c and 199 along a, with a harmonic mean of 165.", "The mean plasma frequency is 0.57 eV for the majority spin and 0.00 eV for the minority spin, which add in squares. In these sums the two spins have 0.20 and 0.00 states per eV and atom. With one relaxation time, the current's spin polarisation is 100%, in favour of the majority spin.", "In this method it has few carriers, whose number rests on a slight overlap of the bands, so these figures are only rough.", "The remaining notes are on the crystal's structure and ground state.", "The crystal comes out as a metal with its U, which suits insulators: a U favours moments, and an order of charges or orbitals that would open a gap can be missed."]}, "run_times": {"this_property": ["r²SCAN+U single point with band energies, 5 runs (26 atoms, 240 k-points, spin-polarised): from 53 s (bands at 42 k-points) to 3.8 min (bands at 320 k-points) on 16 vCPUs (AMD EPYC), summing to 12 min.", "BoltzTraP2, band interpolation and Boltzmann transport, 3 runs (26 atoms, 4 bands): from 2 s (42 irreducible k-points) to 3 s (252 irreducible k-points) on 4 vCPUs (AMD EPYC), summing to 7 s.", "Together these used 3.1 vCPU-hours."]}}